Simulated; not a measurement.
{"film": "NiAl", "face": "NiAl(100)", "precursor": "Ni(acac)2", "co_reactants": ["Al(CH3)3", "H2"], "abbreviations": {"Hacac": "acetylacetone (enol), C5H8O2", "acac": "acetylacetonate, C5H7O2"}, "about": "A calculated cycle of thermal atomic layer deposition (ALD), in growth on one face of the film itself, so it says nothing of nucleation on another material. Its values are calculated, and use a measurement only where they say so. The precursor and the process may never have been tried, and volatility wasn't calculated. * marks an adsorbed species, (g) a gas and (s) a solid. Formulas show which atoms are joined, and no multiple bonds.", "caveat": "In rev-vdW-DF2's tests of this slab with Cl, CO and an adatom, a finer k-mesh than the energies' moved an energy of adsorption by up to 0.02 eV (1.4%), a wider cell (where the site was the same) by 0.007 eV (0.4%), and more held layers by 0.03 eV (1.9%), where the percentages are of those energies' mean size.", "series": ["Thermal ALD on NiAl(100) with Al(CH3)3 and then H2, in which the metal's precursor changes", "Thermal ALD on NiAl(100) from Ni(acac)2, in which the co-reactant changes", "Thermal ALD from Ni(acac)2 and Al(CH3)3 and then H2, in which the film or its face changes"], "conditions": "Ni(acac)2 at 10 Pa for 2 s, then Al(CH3)3 at 100 Pa for 10 s, then H2 at 100 Pa for 10 s, each followed by 5 s in vacuum. Single Al(CH3)3 units are in equilibrium with larger molecules, which are taken to land as such units with no barrier.", "method": {"slab": "The slab was cut from the crystal at rev-vdW-DF2's lattice (a = 2.881 Å), and is 8.6 Å thick, with its lowest 57% of atoms held and Al outermost. In rev-vdW-DF2 its surface energy is 26% above that of the lowest face that was tried, (110), at chemical potentials midway between those of the film's equilibria with its two neighbouring solids.", "dft": "Plane-wave PAW DFT in our DFT code. Each adsorbed fragment and each step was calculated alone on a slab about 11 to 14 Å wide. Learned potentials proposed poses and paths, and rev-vdW-DF2 gave the structures and the adsorbates' harmonic vibrations. r²SCAN+rVV10, optB88-vdW and RPBE are single points on those. optB88-vdW is close kin to rev-vdW-DF2, so their agreement shows little. RPBE has no dispersion, and can leave a molecule unbound on those structures, which acts as a false barrier to its landing, so its kinetics means little for bulky precursors.", "network": "The steps were listed by rule: the loss of each ligand, the scissions of small fragments, chosen transfers of H and of ligands, and the ways to volatile products. A step outside that list may be faster. A metal complex or silane that any of our cycles doses is taken only in the pose in which it lands, even where a step makes it on the face. Some have a form that is lower by 0.2 to about 2 eV, so such a step can be far too slow. A larger ligand breaks down only by the one or two routes that a rough search with the learned potential PET-MAD found easiest, and takes H in one order. That choice matters: for one Ru precursor, adding other cycles' carbon fragments cut the growth 7 to 600 times, and the precursor's own deposition thousands of times. The co-reactant by itself runs on all this cycle's steps, which depend on the precursor's ligands, so its own deposit, and whether growth counts as self-limited, can differ greatly between cycles on one face.", "rates": "Harmonic transition-state theory, on the adsorbates' own modes less a saddle's lowest, with those under 50 cm⁻¹ raised to that, and ideal gases with their full entropy. There's no tunnelling, and equivalent paths count once. Diffusion and a molecule's landing in its adsorbed state are assumed to have no barrier. An atom joins or leaves a solid, with no barrier, as a bare adatom. On a flat face a lone one usually lies well above the solid, so the last ligand may leave more easily at a real step or island. A metal atom can also do so with one of the face's O, as at a kink, and in a further run with one halogen. Either can give etching, which may or may not be real. Where DFT's layers of a compound film's own elements, or of Al or Zn, gather into islands, atoms also pass straight between those and the solids, which can speed etching as well as growth, though a step's values are a lone adatom's. Other atoms first have to leave theirs.", "simulation": "Our own mean-field rate equations, with 15 sites a nm² and nothing fitted to measurements, ran from the clean face for up to 100 cycles. Residues can go on building up for thousands, so even a growth that isn't marked as still changing may later fall, or stop. By-products never return, one with a metal, Si or B but no C or H leaves no faster than its vapour pressure in that functional allows (where it isn't also a reactant, and the calculated solids and 100 Pa of O2 can make it up; RPBE's is often many powers of ten above the others', and can give false etching), and the face keeps its structure. In a cycle, residues stay on top and block the face, and a solid that their chemical potentials favour is only noted. The precursor was also run by itself, on the steps that all its cycles on this face share, and once more with its metal's carbides, nitrides, oxides and phosphides free to grow and one atomic layer of the film within reach. Any carbon of its own can also become graphite, with no barrier, in a third such run, and in no other. In those three its own O, and its N except on a nitride, are crowded as its other fragments are. No other solid has a surface of its own, so the model can miss the growth of an oxide that ends a real window. The cycles ended sooner only where they repeated exactly, or were very slow to integrate. Any others are marked as still changing if their deposit varied by over 5% plus 0.005 atoms a nm² in the last 30, unless they swing. A swing's mean can depend on the time steps. The metal and each calculated compound of the film's two elements can grow, with no barrier to nucleation or to mixing, though a bare metal atom reaches a compound only through its pure solid, and one atomic layer of the earlier film can react in each cycle, or in the whole of a reactant's run by itself. Many windows rest on that depth. Bare foreign adatoms that are under 1e-20 a site name no solid, unless the face also holds islands of them, or bare carbon chains.", "crowding": "A fragment's binding weakens as in DFT's layers of it, or of one with the same two or more atoms other than H, and steeply beyond the densest, which a small cell can make too sharp for a large ligand. Any other, and NH3, is raised by the layer's spreading pressure times its van der Waals footprint, and if it's volatile by at most its binding. Any attraction in DFT's layers is left out, unless single atoms gather into islands. A gas with a calculated vapour pressure counts as volatile above 1e-4 Pa, a sharp switch that can itself start or stop the growth. Only this cycle's own layers lend their curves, so another cycle on this face may crowd the same fragment differently. A molecule that may lie on top of the layer takes almost no room, so one that evaporates slowly can pile up past a layer. A metal complex's saddle is raised as its reactants are, and any other by the mean of its two sides. There are no hydrogen bonds between unlike species, so NH3 and H2O are hindered too much. In 5678 of our rev-vdW-DF2 calculations of a fragment or a saddle in a layer of another, made after this rule was chosen, the mean rise was 0.52 eV, and 0.80 eV by this rule, whose mean error was 0.50 eV (77% of the rises' mean size). 40% of those layers were of O, CO, Cl or F, and 75% on pure metals. A full layer can jam, since a step's products need their whole size in it, which can give a false lack of growth. Growth can be very sensitive to those sizes: making one residue 7% smaller cut one cycle's a hundredfold, and giving fragments that differ only in H their own sizes, in place of one, moved some onsets by over 200 K, in several functionals alike. The model also assumes that H crowds only H, that bare metal atoms crowd only each other, that a co-reactant's own O, N, halogen, Si, B, Al or Zn species crowd only each other (but for O beside a halide or oxide precursor), and that all the rest crowd each other. In DFT's layers those groups do crowd each other. The assumption stands in for a real layer's defects and for reactions on top of it, so the groups' amounts can add up to more than a real face holds. One further run has a single group. Where a layer was calculated in two cells, and its lone fragment binds more strongly in the wider one than in the narrower, that gain is left out, as is any smaller repulsion."}, "checks_against_measurements": ["This model missed our pass mark against published processes (70% of each outcome right, and temperatures within 50 K, better than guessing their median and 75% in order). So did an earlier version, whose cases guided its changes. It ran at its own doses, on flat faces, and is fitted to no case, but wasn't built blind to any. Growth counted, self-limited or not, at any temperature that the paper tried, unless one foreign solid stayed favoured. The figures are rev-vdW-DF2's. Its new cases are too few for a pass. Of 6 processes that grew the metal, it grew it in 3, but all of those are just old cases with one more dose. In 6 that grew an oxide or a nitride, it grew no metal, but nothing else either. For 7 precursors, its temperatures of decomposition were a mean 219 K from the published ones (42% of the absolute temperature; +162 K with its sign), or 120 K (23%; +40 K) if their carbon can become graphite, against 85 K for guessing their median. Many of the published ones are only upper bounds, and one is disputed. On the old cases, which are no test of the changes, it grew the metal in 19 of the 24 that did (RPBE in 4, and rev-vdW-DF2 in 2 if every adsorbate crowds every other), and wrongly in 3 of the 11 that didn't. It was off by 78 K (16%; +58 K) in 18 lowest reported temperatures of growth, against 47 K for guessing, and by 267 K (50%; +255 K) in 8 of decomposition, or 126 K (24%; +37 K) with graphite, against 86 K. Temperatures outside 50 to 650 °C count as those ends, and without graphite 9 of the 15 precursors didn't decompose below 650 °C. Most of the processes that grew the metal burn the ligands of Ru, Rh or Ir, and none confirms the model's growth from a chloride, or of a silicide or an aluminide.", "The model also missed our pass mark on published processes for Co, Cu, Ni, Pt, W and four nitrides, with no silicide or aluminide among them. They were listed beforehand, but the model was then changed after runs on closely related cycles, and a few weren't calculated. In rev-vdW-DF2 it grew the metal in 13 of 15 that did (7 if every adsorbate crowds every other, and 4 in RPBE), though two of those were only a Cu precursor's own decomposition. The count stayed at 13 until more of nitrogen's steps were added, which made it 14, but that came after these results had been seen, so the gain is no test. It grew the metal in just 2 of 12 more that had been set aside as poorer tests. It grew a conducting nitride in 2 of 10 that did, and only from 450 °C. Of 28 that gave an oxide, another nitride or nothing, it wrongly grew the conductor in 11 (4 with that crowding), and nothing in 14. With O₂ or O₃ as the only co-reactant, all 12 processes of Co, Cu, Ni and W really gave oxides, but it gave the metal in 7. It was off by a mean 122 K (23% of the absolute temperature; +89 K with its sign) in 11 lowest reported temperatures of growth, most of all on the nitrides, against 79 K for guessing their median. In 11 temperatures of decomposition, many only bounds and none on Cu or Ni, it was off by 264 K (51%; +264 K), or 135 K (26%; +84 K) with graphite, against 66 K. Those figures count as 650 °C the 2 that didn't grow below that, and the 7 that didn't decompose (1 with graphite).", "Against the tabulated enthalpies of 26 whole reactions of 12 precursors (halides, carbonyls and RuO₄), for each molecule of precursor, the mean absolute error was 1.57 eV (47% of the mean size) in rev-vdW-DF2, 1.59 (47%) in r²SCAN+rVV10, 1.94 (57%) in optB88-vdW and 1.76 (52%) in RPBE. Every one was too far uphill in every method, so the methods' spread doesn't show this error. VASP repeated three of them in all but RPBE, and was a further 0.05 to 0.36 eV uphill (2% to 13% of the error). In rev-vdW-DF2, 93 differences between them of over 0.3 eV (5.1 on average) were 15% off, and 95% had the right sign. So rev-vdW-DF2 missed our pass mark (0.5 eV and 15%). For 3 that burn two precursors' ligands, the mean absolute error was 5.53 eV (8.9% of the mean size) in rev-vdW-DF2, 4.46 (7.1%) in r²SCAN+rVV10, 5.67 (9.1%) in optB88-vdW and 4.88 (7.8%) in RPBE. So rev-vdW-DF2 missed our pass mark (the same).", "Against 15 barriers of small molecules on Ru, Rh, Ir and NiAl, derived from measurements (three are those of functionals that match molecular beams, one of them RPBE), the mean absolute error was 0.41 eV (46% of the mean size) in rev-vdW-DF2, 0.50 (55%) in r²SCAN+rVV10, 0.35 (39%) in optB88-vdW and 0.16 (18%) in RPBE. On average rev-vdW-DF2 put the 7 from the gas 0.56 eV (77%) too low, the 5 splittings on the surface 0.29 eV (31%) too low and the 3 recombinations 0.28 eV (22%) too high. In rev-vdW-DF2, 29 differences between them of over 0.2 eV (0.87 on average) were 58% off, and 86% had the right sign. So rev-vdW-DF2 missed our pass mark (0.2 eV and 25%, with differences under 50% off and 85% right in sign). RPBE met it. Trends between faces are barely tested. No measured case had a halogen, a precursor or a large ligand, or was on Mo or a silicide.", "Against 9 binding energies of H, O and small molecules on Ru, Rh and Ir, derived from measurements, the mean absolute error was 0.33 eV (29% of the mean size) in rev-vdW-DF2, 0.49 (43%) in r²SCAN+rVV10, 0.33 (29%) in optB88-vdW and 0.29 (25%) in RPBE. In rev-vdW-DF2, all of them were too strong. RPBE's error is mostly that of NH₃ and two alkanes, which it binds too weakly or not at all. In rev-vdW-DF2, 7 differences between them of over 0.2 eV (0.61 on average) were 25% off, and 100% had the right sign. So rev-vdW-DF2 missed our pass mark (0.2 eV and 25%, with differences under 50% off and 85% right in sign). Trends between faces are barely tested. No measured case had a halogen, a precursor or a large ligand, or was on Mo or a compound."], "this_network": {"fragments": 80, "steps": {"with a saddle": 106, "with no saddle on their lowest proposed path": 3, "with an estimated top": 6}, "layers": 14}, "how_steps_are_given": "Each functional's list is the reaction energy and the barrier (electronic, in eV), and log10 of the rate constant per second at 200, 300 and 400 °C. All are for the bare face, and count from reactants that lie apart, so crowding changes them. A rate is the constant times each reactant's coverage, and a landing's is for one site at its dose's pressure. The bonds and the prefactor are rev-vdW-DF2's, and the prefactor goes with the electronic barrier at 300 °C. The lists of fastest steps rank only scissions, chosen transfers and desorption, and not additions or most other reverse steps, which may be faster.", "cycle": {"simulation": "rev-vdW-DF2's at 375 °C", "outcome": "growth, off the film's composition, with solid C favoured; the co-reactant by itself, from the clean face, goes on depositing its own metal", "its mean cycle's balance for each Ni atom, to two figures, without traces but with side reactions, which an endless supply of gas can make huge": "Ni(acac)2(g) + 5.2 Al(CH3)3(g) + 0.42 H2(g) → 0.042 Ni2Al3(s) + 0.009 Ni3Al4(s) + 0.89 NiAl3(s) + 1.9 Al(acac)(CH3)2(g) + 0.34 AlH(CH3)2(g) + 0.057 CH3CCH(g) + 0.051 C2H2(g) + 0.066 CO(g) + 10 CH3(g) + 0.7 CH4(g)", "route": "One closed route along that cycle's net flows, for one unit of NiAl3. Others run beside it, so its net reaction needn't be the balance. On balance this route takes up no H2.", "net": {"reaction": "Ni(acac)2(g) + 5 Al(CH3)3(g) → NiAl3(s) + 2 Al(acac)(CH3)2(g) + 11 CH3(g)", "electronic energy, and free energy at 200, 300 and 400 °C with each gas at 1 bar, in eV": {"rev-vdW-DF2": [13.54, 8.42, 7.53, 6.65], "r²SCAN+rVV10": [11.61, 6.49, 5.6, 4.72], "optB88-vdW": [13.52, 8.4, 7.51, 6.64], "RPBE": [12.71, 7.58, 6.69, 5.82]}, "agreement": "The functionals agree on the sign at 300 °C, where they differ by up to 1.93 eV, or 28% of its mean size.", "by_other_methods": {"about": "Enthalpy at 298 K, partly from measurement. The gases and the solid's free atoms are in each method, in Gaussians, with rev-vdW-DF2's vibrations. The atoms condense by their elements' measured enthalpies of sublimation (CRC Handbook, 2000), and a compound forms from its elements in rev-vdW-DF2. It has no spin–orbit coupling, whose lowering of a heavy atom would put deposition further downhill. No rate or simulation uses it. Against the tabulated enthalpies of 12 reductions of gaseous halides and oxides by H₂, the mean absolute error was 0.46 eV (20% of the mean size) in ωB97M-V, 0.55 (23%) in ωB97M(2) and 0.35 (15%) in CCSD(T). So ωB97M-V missed our pass mark (0.5 eV and 15%). On the 26 reactions by which the slabs' methods were checked, the mean absolute error was 0.72 eV (21% of the mean size) in ωB97M-V, 0.85 (25%) in ωB97M(2) and 0.32 (9.4%) in CCSD(T). On the 3 that burn ligands, the mean absolute error was 1.68 eV (2.7% of the mean size) in ωB97M-V, 1.68 (2.7%) in ωB97M(2) and 0.32 (2.1%) in CCSD(T) (on the 1 that gave a value). No scored case had Rh or Ir. The double hybrid ωB97M(2) can break down on Ni and Co complexes: it gives 4.0 eV for Ni(CO)4 → Ni + 4 CO, over twice CCSD(T)'s 1.9. No scored case had Co.", "enthalpy_at_25_°C_eV": {"CCSD(T)": 12.47, "ωB97M-V": 12.86, "ωB97M(2)": 13.53}}}, "doses": [{"dose": "Ni(acac)2", "sum": "Ni(acac)2(g) + 2 Al(CH3)* + 3/2 Al* → 1/2 Ni2Al3(s) + 2 Al(acac)(CH3)*", "steps": [{"step": "Ni(acac)2(g) → Ni(acac)2*", "rev-vdW-DF2": [-6.69, 0.0, 3.7, 3.7, 3.6], "r²SCAN+rVV10": [-7.03, 0.0, 3.7, 3.7, 3.6], "optB88-vdW": [-6.88, 0.0, 3.7, 3.7, 3.6], "RPBE": [-3.77, 0.0, 3.7, 3.7, 3.6]}, {"step": "Ni(acac)2* → Ni(acac)* + acac*", "rev-vdW-DF2": [-0.8, 0.35, 9.2, 9.9, 10.3], "r²SCAN+rVV10": [-0.6, 0.47, 8.0, 8.8, 9.4], "optB88-vdW": [-0.92, 0.34, 9.4, 10.0, 10.4], "RPBE": [-0.91, 0.35, 9.2, 9.8, 10.3], "bonds_at_the_saddle": "Ni–O 2.77 Å", "log10_prefactor": 12.9}, {"step": "Ni(acac)* → Ni* + acac*", "rev-vdW-DF2": [-0.41, 0.23, 10.3, 10.7, 11.0], "r²SCAN+rVV10": [-0.22, 0.27, 9.9, 10.4, 10.7], "optB88-vdW": [-0.51, 0.23, 10.2, 10.7, 11.0], "RPBE": [-0.31, 0.22, 10.4, 10.8, 11.1], "bonds_at_the_saddle": "Ni–O 2.24 Å", "log10_prefactor": 12.7}, {"step": "Al(CH3)* + acac* → Al(acac)(CH3)*", "times": "2", "rev-vdW-DF2": [-0.06, 0.91, 3.3, 5.1, 6.4], "r²SCAN+rVV10": [-0.24, 0.91, 3.3, 5.1, 6.4], "optB88-vdW": [-0.1, 0.95, 3.0, 4.8, 6.1], "RPBE": [0.17, 0.88, 3.7, 5.4, 6.6], "bonds_at_the_saddle": "Al–O 3.38 Å", "log10_prefactor": 13.1}, {"step": "Ni* → Ni(s)", "reaction_energy_eV": {"rev-vdW-DF2": 0.21, "r²SCAN+rVV10": -0.05, "optB88-vdW": 0.28, "RPBE": 0.38}}, {"step": "1/3 Ni(s) + Al* → 1/3 NiAl3(s)", "times": "3", "reaction_energy_eV": {"rev-vdW-DF2": -0.03, "r²SCAN+rVV10": -0.04, "optB88-vdW": 0.03, "RPBE": -0.04}}, {"step": "2/3 NiAl3(s) → 1/3 Ni2Al3(s) + Al*", "times": "3/2", "reaction_energy_eV": {"rev-vdW-DF2": -0.45, "r²SCAN+rVV10": -0.46, "optB88-vdW": -0.53, "RPBE": -0.43}}]}, {"dose": "Al(CH3)3", "sum": "2 Al(acac)(CH3)* + 5 Al(CH3)3(g) → 2 Al(acac)(CH3)2(g) + 2 Al(CH3)* + 3 Al* + 11 CH3(g)", "steps": [{"step": "Al(CH3)3(g) → Al(CH3)3*", "times": "5", "rev-vdW-DF2": [-1.49, 0.0, 5.0, 4.9, 4.9], "r²SCAN+rVV10": [-1.74, 0.0, 5.0, 4.9, 4.9], "optB88-vdW": [-1.47, 0.0, 5.0, 4.9, 4.9], "RPBE": [-0.5, 0.0, 3.9, 3.2, 2.8]}, {"step": "Al(CH3)3* → Al(CH3)2* + CH3*, with no saddle by assumption", "times": "5", "note": "Many starts of Al(CH3)3* fell apart as they relaxed on the learned potential PET-MAD, so the simulation lets it split and rejoin with no saddle, beside any path that has one. DFT didn't test that.", "reaction_energy_eV": {"rev-vdW-DF2": -0.74, "r²SCAN+rVV10": -0.69, "optB88-vdW": -0.77, "RPBE": -0.96}}, {"step": "Al(CH3)2* → Al(CH3)* + CH3*", "times": "5", "rev-vdW-DF2": [-0.82, 0.06, 11.9, 12.0, 12.1], "r²SCAN+rVV10": [-0.79, 0.16, 10.8, 11.1, 11.3], "optB88-vdW": [-0.89, 0.01, 12.4, 12.4, 12.4], "RPBE": [-0.97, 0.07, 11.7, 11.9, 12.0], "bonds_at_the_saddle": "Al–C 2.98 Å", "log10_prefactor": 12.5}, {"step": "Al(CH3)* → Al* + CH3*", "times": "3", "note": "Its top isn't a converged saddle, but is held where a learned potential's was.", "rev-vdW-DF2": [-0.22, 0.78, 3.4, 4.8, 5.8], "r²SCAN+rVV10": [-0.27, 0.82, 3.0, 4.5, 5.5], "optB88-vdW": [-0.23, 0.81, 3.1, 4.6, 5.6], "RPBE": [0.01, 1.11, 0.0, 2.0, 3.4], "log10_prefactor": 11.7}, {"step": "Al(acac)(CH3)* + CH3* → Al(acac)(CH3)2*", "times": "2", "rev-vdW-DF2": [0.62, 0.95, 0.8, 2.6, 3.9], "r²SCAN+rVV10": [0.6, 0.88, 1.5, 3.2, 4.4], "optB88-vdW": [0.7, 1.07, -0.5, 1.6, 3.0], "RPBE": [0.71, 1.05, -0.3, 1.7, 3.2], "bonds_at_the_saddle": "Al–C 2.11 Å", "log10_prefactor": 11.0}, {"step": "Al(acac)(CH3)2* → Al(acac)(CH3)2(g)", "times": "2", "rev-vdW-DF2": [3.18, 3.18, -13.1, -7.2, -3.1], "r²SCAN+rVV10": [3.52, 3.52, -16.7, -10.2, -5.7], "optB88-vdW": [3.32, 3.32, -14.6, -8.4, -4.1], "RPBE": [1.17, 1.17, 8.3, 10.5, 11.9], "log10_prefactor": 20.8}, {"step": "CH3* → CH3(g)", "times": "11", "rev-vdW-DF2": [2.71, 2.71, -12.1, -7.3, -4.0], "r²SCAN+rVV10": [2.61, 2.61, -11.1, -6.5, -3.3], "optB88-vdW": [2.72, 2.72, -12.2, -7.4, -4.1], "RPBE": [2.31, 2.31, -7.9, -3.9, -1.0], "log10_prefactor": 16.5}]}, {"dose": "H2", "sum": "1/2 Ni2Al3(s) + 3/2 Al* → NiAl3(s)", "steps": [{"step": "1/3 Ni2Al3(s) + Al* → 2/3 NiAl3(s)", "times": "3/2", "reaction_energy_eV": {"rev-vdW-DF2": 0.45, "r²SCAN+rVV10": 0.46, "optB88-vdW": 0.53, "RPBE": 0.43}}]}]}, "competing_reactions": {"fastest_steps_of_each_reactant_and_ligand": {"Ni(acac)2*": [{"step": "Ni(acac)2* → Ni(acac)* + acac*", "values": "as above"}, {"step": "Ni(acac)2* → Ni(CH3C(O)CHC(CH2)O)(acac)* + H*", "rev-vdW-DF2": [-0.5, 0.84, 5.4, 6.7, 7.6], "r²SCAN+rVV10": [-0.54, 0.96, 4.1, 5.6, 6.7], "optB88-vdW": [-0.58, 0.81, 5.7, 6.9, 7.7], "RPBE": [-0.48, 0.92, 4.6, 6.0, 7.0], "bonds_at_the_saddle": "C–H 1.67 Å", "log10_prefactor": 14.0}, {"step": "Ni(acac)2* + H* → Ni(acac)* + Hacac*", "note": "Its top isn't a converged saddle, but is held where a learned potential's was.", "rev-vdW-DF2": [0.01, -14.9, -9.9, -6.5], "r²SCAN+rVV10": [0.09, 2.7, -15.6, -10.5, -7.0], "optB88-vdW": [0.08, 2.75, -16.1, -11.0, -7.3], "RPBE": [-0.29, 2.56, -14.1, -9.2, -5.9], "log10_prefactor": 13.2}, {"step": "Ni(acac)2* → Ni(acac)2(g)", "rev-vdW-DF2": [6.69, 6.69, -50.5, -37.9, -29.1], "r²SCAN+rVV10": [7.03, 7.03, -54.1, -40.9, -31.6], "optB88-vdW": [6.88, 6.88, -52.5, -39.6, -30.5], "RPBE": [3.77, 3.77, -19.4, -12.2, -7.3], "log10_prefactor": 20.9}], "Al(CH3)3*": [{"step": "Al(CH3)3* → Al(CH3)2* + CH3*", "rev-vdW-DF2": [-0.74, 0.01, 12.4, 12.4, 12.4], "r²SCAN+rVV10": [-0.69, 0.13, 11.2, 11.4, 11.6], "optB88-vdW": [-0.77, 0.0, 12.7, 12.6, 12.6], "RPBE": [-0.96, 0.0, 13.0, 12.9, 12.9], "bonds_at_the_saddle": "Al–C 3.02 Å", "log10_prefactor": 12.5}, {"step": "Al(CH3)3* → Al(CH3)3(g)", "rev-vdW-DF2": [1.49, 1.49, 3.5, 6.1, 7.9], "r²SCAN+rVV10": [1.74, 1.74, 0.9, 3.9, 6.0], "optB88-vdW": [1.47, 1.47, 3.7, 6.2, 8.0], "RPBE": [0.5, 0.5, 13.0, 13.1, 13.1], "log10_prefactor": 19.2}], "H2*": [{"step": "H2* → H2(g)", "rev-vdW-DF2": [0.04, 0.04, 11.3, 11.2, 11.1], "r²SCAN+rVV10": [0.03, 0.03, 11.4, 11.3, 11.2], "optB88-vdW": [0.05, 0.05, 11.2, 11.1, 11.0], "RPBE": [0.0, 0.0, 11.7, 11.5, 11.4], "log10_prefactor": 11.5}, {"step": "H2* → 2 H*", "rev-vdW-DF2": [-1.0, 0.2, 8.2, 8.5, 8.6], "r²SCAN+rVV10": [-1.13, 0.22, 7.9, 8.3, 8.5], "optB88-vdW": [-1.07, 0.22, 8.0, 8.3, 8.5], "RPBE": [-0.84, 0.32, 6.9, 7.4, 7.7], "bonds_at_the_saddle": "H–H 0.83 Å", "log10_prefactor": 10.2}], "acac*": [{"step": "acac* → CH3CCHC(CH3)O* + O*", "rev-vdW-DF2": [-0.98, 0.25, 10.6, 11.0, 11.4], "r²SCAN+rVV10": [-1.04, 0.26, 10.5, 11.0, 11.3], "optB88-vdW": [-1.03, 0.19, 11.3, 11.6, 11.8], "RPBE": [-1.25, 0.22, 10.9, 11.3, 11.6], "bonds_at_the_saddle": "C–O 2.06 Å", "log10_prefactor": 13.3}, {"step": "acac* → CH3C(CH)O* + CH3CO*", "rev-vdW-DF2": [-0.49, 0.42, 9.3, 10.2, 10.8], "r²SCAN+rVV10": [-0.61, 0.32, 10.4, 11.1, 11.5], "optB88-vdW": [-0.53, 0.43, 9.3, 10.1, 10.7], "RPBE": [-0.87, 0.11, 12.7, 12.9, 13.1], "bonds_at_the_saddle": "C–C 2.23 Å", "log10_prefactor": 13.9}, {"step": "acac* → CH3C(O)CHC(CH2)O* + H*", "rev-vdW-DF2": [-0.83, 0.74, 6.4, 7.5, 8.4], "r²SCAN+rVV10": [-0.97, 0.8, 5.8, 7.1, 8.0], "optB88-vdW": [-0.81, 0.78, 6.0, 7.2, 8.1], "RPBE": [-0.76, 0.73, 6.5, 7.6, 8.4], "bonds_at_the_saddle": "C–H 1.58 Å", "log10_prefactor": 14.1}], "CH3*": [{"step": "CH3* → CH2* + H*", "rev-vdW-DF2": [-0.2, 1.3, -0.3, 1.8, 3.4], "r²SCAN+rVV10": [-0.18, 1.35, -0.9, 1.4, 2.9], "optB88-vdW": [-0.26, 1.34, -0.7, 1.5, 3.0], "RPBE": [-0.08, 1.41, -1.5, 0.8, 2.5], "bonds_at_the_saddle": "C–H 1.59 Å", "log10_prefactor": 13.2}, {"step": "CH3* → CH3(g)", "values": "as above"}]}, "the_precursor_alone": {"about": "One dose and purge of the precursor on the clean face at 400 °C, in rev-vdW-DF2's simulation.", "gases_given_off_less_taken_up_per_nm2": {"H2(g)": 4.8, "Ni(acac)2(g)": -2.6, "CH3CCH(g)": 1.7, "CH3CHO(g)": 1.0, "C2H2(g)": 0.71, "CH2CCHCCH(g)": 0.49}, "left_on_each_nm2": {"O*": 6.8, "Ni*": 3.9, "CHCCHCC*": 1.7, "Al(acac)*": 1.3}, "doubt": "For its gases to leave at 400 °C, the model's crowding has to weaken their binding: CH2CCHCCH's by at least 1.7 eV. On a real face they may stay, or react in another way.", "one_of_its_routes": "2 NiAl(s) + Ni(acac)2(g) → 2 Al(acac)* + 3 Ni*", "steps": [{"step": "Ni(acac)2(g) → Ni(acac)2*", "values": "as above"}, {"step": "Ni(acac)2* → Ni(acac)* + acac*", "values": "as above"}, {"step": "Ni(acac)* → Ni* + acac*", "values": "as above"}, {"step": "Al* + acac* → Al(acac)*", "times": "2", "note": "Its top is the highest of several saddles.", "rev-vdW-DF2": [0.66, 1.05, 2.2, 4.2, 5.7], "r²SCAN+rVV10": [0.66, 1.21, 0.5, 2.8, 4.5], "optB88-vdW": [0.73, 1.06, 2.1, 4.2, 5.6], "RPBE": [0.7, 1.08, 1.9, 4.0, 5.5], "bonds_at_the_saddle": "Al–O 1.88 Å", "log10_prefactor": 13.5}, {"step": "1/4 Ni3Al4(s) → 3/4 Ni(s) + Al*", "times": "8/3", "reaction_energy_eV": {"rev-vdW-DF2": 0.59, "r²SCAN+rVV10": 0.63, "optB88-vdW": 0.53, "RPBE": 0.58}}, {"step": "Ni(s) → Ni*", "times": "2", "reaction_energy_eV": {"rev-vdW-DF2": -0.21, "r²SCAN+rVV10": 0.05, "optB88-vdW": -0.28, "RPBE": -0.38}}, {"step": "3 NiAl(s) + Al* → Ni3Al4(s)", "times": "2/3", "reaction_energy_eV": {"rev-vdW-DF2": 0.03, "r²SCAN+rVV10": 0.0, "optB88-vdW": 0.02, "RPBE": 0.04}}]}, "by_thermodynamics": {"about": "Each reactant's most favourable overall reaction by itself or with the film, whatever its rate, among the calculated solids and this network's gases, by rev-vdW-DF2's free energy at 300 °C.", "Ni(acac)2": {"reaction": "49/6 NiAl(s) + Ni(acac)2(g) → 11/6 Ni5Al3(s) + 4/3 Al2O3(s) + 13/2 C(s) + 7/2 CH4(g)", "electronic energy, and free energy at 200, 300 and 400 °C with each gas at 1 bar, in eV": {"rev-vdW-DF2": [-14.04, -14.95, -15.09, -15.22], "r²SCAN+rVV10": [-14.56, -15.47, -15.61, -15.74], "optB88-vdW": [-14.87, -15.79, -15.92, -16.05], "RPBE": [-11.12, -12.04, -12.17, -12.3]}, "agreement": "The functionals agree on the sign at 300 °C, where they differ by up to 3.75 eV, or 26% of its mean size."}, "Al(CH3)3": {"reaction": "2 NiAl(s) + Al(CH3)3(g) → Ni2Al3(s) + 3/4 C(s) + 9/4 CH4(g)", "electronic energy, and free energy at 200, 300 and 400 °C with each gas at 1 bar, in eV": {"rev-vdW-DF2": [-1.76, -2.04, -2.1, -2.16], "r²SCAN+rVV10": [-1.78, -2.06, -2.12, -2.18], "optB88-vdW": [-1.71, -1.98, -2.04, -2.1], "RPBE": [-1.58, -1.86, -1.92, -1.98]}, "agreement": "The functionals agree on the sign at 300 °C, where they differ by up to 0.20 eV, or 10% of its mean size."}, "H2": "none"}, "decomposition_in_the_gas": {"method": "Single points in Gaussian bases in our DFT code, on PBE0-D3(BJ) structures, for the single steps that a search with the learned potential OrbMol-v2 found likeliest. Saddles have transition-state theory's rates, and bonds that break without one a ceiling, from rejoining at every collision. The rates are for 10 Pa of the vapour in 100 Pa of N2, and are forward ones alone, so less is lost where the products rejoin. Surfaces, chains and routes of several steps aren't counted, and can be far faster. Against 5 measured rates of silanes' and aluminium alkyls' eliminations at high pressure, the rates were off by a mean factor of 18.1 in ωB97M-V, 19.8 in PBE0-D3(BJ) and 86.0 in r²SCAN-D4. As free-energy barriers, in ωB97M-V, 8 differences between them of over 0.2 eV (0.68 on average) were 29% off, and 100% had the right sign. So ωB97M-V missed our pass mark (tenfold, with differences under 50% off and 85% right in sign). No transition metal's rate was checked, nor the slowing at low pressure. These rates aren't in the simulation.", "Ni(acac)2": {"fastest_at_400_°C": "Ni(acac)2 → Ni(acac)(CH3) + CH3C(O)CHCO", "doubts": ["Some of these results are doubtful; see the notes after them."], "log10 of a ceiling on the calculated channels' forward rate per second at 200, 300 and 400 °C": {"ωB97M-V": [-10.2, -6.0, -3.0], "PBE0-D3(BJ)": [-9.4, -5.3, -2.4], "r²SCAN-D4": [-10.0, -4.3, -0.3], "ωB97M(2)": [-12.4, -6.2, -1.9], "CCSD(T)": [-10.5, -4.7, -0.6]}, "notes_on_the_results": {"doubts": ["The fastest channel, Ni(acac)2 → Ni(acac)(CH3) + CH3C(O)CHCO, needs a change of spin, so its real rate may be lower by many powers of ten.", "ωB97M-V's barrier of Ni(acac)2 → Ni(acac)(CH3) + CH3C(O)CHCO is 31 kJ/mol above CCSD(T)'s 192 (both electronic), so the main value is unsure."]}}, "Al(CH3)3": {"fastest_at_400_°C": "Al(CH3)3 → Al(CH3)2 + CH3", "log10 of a ceiling on the calculated channels' forward rate per second at 200, 300 and 400 °C": {"ωB97M-V": [-21.6, -14.8, -9.9], "PBE0-D3(BJ)": [-18.9, -12.6, -8.1], "r²SCAN-D4": [-17.6, -11.4, -7.1], "ωB97M(2)": [-21.1, -14.3, -9.6], "CCSD(T)": [-20.3, -13.7, -9.0]}}, "H2": {"fastest_at_400_°C": "H2 → 2 H", "log10 of a ceiling on the calculated channels' forward rate per second at 200, 300 and 400 °C": {"ωB97M-V": [-39.8, -31.6, -25.8], "PBE0-D3(BJ)": [-38.0, -30.1, -24.5], "r²SCAN-D4": [-39.4, -31.3, -25.6], "ωB97M(2)": [-39.8, -31.6, -25.8], "CCSD(T)": [-40.2, -31.9, -26.1]}}}}, "simulated_growth": {"about": "Simulated every 25 °C. Growth is the metal's atoms a nm² in the last cycle, and counts from 0.15. It's unlimited, as in chemical vapour deposition, if it's over 30 or if a dose of the precursor by itself still deposits over a quarter as much after 200 to 1,900 s of it, on the shared steps, which lack any traps or routes that this cycle's add. That deposit may then still be changing, by tenfold or more. What one reactant deposits otherwise is named at about that share, and etching is a net loss of the metal. Such rates assume an endless supply of gas. Self-limited growth needn't be saturated, since the cycle may clear the residues that stop a reactant by itself. A window is where growth is self-limited, the metal's share of the deposit is within 9 at.% of the film's, the precursor doesn't go on depositing with its residues, and no foreign solid is named. One is named only if it's favoured at the end of every dose (in unlimited growth, of the precursor's), among the elements and the incomplete set of compounds, nearly all binary, that were calculated. The face also has to hold over one atom a nm² of each of its foreign elements, even if only in whole ligands, so a solid may be favoured within a window too. Of several, the one that gains most for each of its atoms is named, though another may be more stable. Where the cycles swing, and no solid passes that test in all of them, one that passes it in over half of them is named. All four functionals put every checked deposition from a halide, a carbonyl or RuO4 too far uphill, by about half of its enthalpy's mean size, so a lack of growth, or etching, may be false even where they agree.", "doubt": "As the precursor lands, a ligand already lets go of much of its hold on the metal, so its binding includes that, and its first barriers aren't those of the whole molecule. Whether a search finds such a form is partly chance, and can make similar precursors' binding differ by over 2 eV. The precursor's carbon has no sink in the model's main runs, so any that stays shuts the face, and limits the growth by assumption. A lack of deposition by the precursor alone, or a window's upper end, is therefore no sign that it's stable. In the other limit, if its carbon can also become graphite with no barrier, which may be too easy, the precursor alone still stops up to 650 °C in rev-vdW-DF2. Other residues, or fragments that don't reach bare C, can still shut the face, so that is no sign of stability either. At 100 and 375 °C in rev-vdW-DF2; 100 and 375 °C in optB88-vdW the cycles don't settle, but swing, and their mean is given. Such swings need the model's uniform layer, and may not be real. Near or below the simulated amounts of O*, DFT's layers rebuild the face or react, so their saturation is unsure, and a real face may go on reacting.", "rev-vdW-DF2": {"outcomes": {"50 to 275 °C": "no growth of NiAl, with solid C favoured", "300 °C": "no growth of NiAl, with solid Al2O3 favoured", "325 °C": "no growth of NiAl, with solid C favoured", "350 °C": "no growth of NiAl, with solid C favoured; the co-reactant by itself, from the clean face, goes on depositing its own metal", "375 to 450 °C": "growth, off the film's composition, with solid C favoured; the co-reactant by itself, from the clean face, goes on depositing its own metal", "475 to 650 °C": "the cycles deposit an excess of the co-reactant's metal, off the film's composition, with solid C favoured; the co-reactant by itself, from the clean face, goes on depositing its own metal"}, "°C": [100, 150, 200, 250, 300, 350, 400], "Ni in a cycle": [0, 0, 0.015, 0, 0.0073, 0.12, 0.81], "Al in a cycle": [0, 0, 0.015, 0.023, 0.035, 0.44, 3.4], "Ni from the precursor alone, with no sink for its carbon": [-0.024, 0, 0, 0, 0, 0, 0], "Ni from the precursor alone, if its residues can form solids, and its carbon graphite, with no barrier": [-0.024, 0, 0, 0, 0, 0, 0], "atoms from Al(CH3)3 alone, in one dose after a long exposure of the clean face": [0, 0, 0, 0.019, 0.012, 0.36, 3.6], "still_changing_in_the_last_cycle": "275 and 325 to 350 °C", "earlier_cycles_that_did_grow_where_the_last_doesn't,_if_ten_or_more": {"350 °C": 75}, "where_the_layer_swings_from_cycle_to_cycle_so_that_the_last_ones'_mean_is_given": "100 and 375 °C", "C left in broken ligands by its first dose": [11, 10, 10, 9.8, 9.5, 9.0, 8.5], "at_350_°C_where_the_cycles_give_no_growth": {"left_on_each_nm2": {"O*": 8.4, "Al*": 6.8, "Al(CH3)*": 3.7, "C*": 1.5}, "most_limiting_step": "None was confirmed. Making CH3* → CH3(g) ten times faster both ways raises the growth a few cycles later from 0.16 to 0.58, the most of 32 tried that pile up no residue, but that gain fades. Over the last 20 of 200 more cycles the mean growth is 0.001 with that haste, and 0.0075 without. No other step was followed so long."}}, "r²SCAN+rVV10": {"outcomes": {"50 to 225 °C": "no growth of NiAl, with solid C favoured", "250 °C": "no growth of NiAl, with solid Al2O3 favoured", "275 to 300 °C": "no growth of NiAl, with solid Al2O3 favoured; the co-reactant by itself, from the clean face, goes on depositing its own metal", "325 to 450 °C": "the cycles deposit an excess of the co-reactant's metal, with solid Al2O3 favoured; the co-reactant by itself, from the clean face, goes on depositing its own metal", "475 to 550 °C": "the cycles deposit an excess of the co-reactant's metal, off the film's composition, with solid Al2O3 favoured; the co-reactant by itself, from the clean face, goes on depositing its own metal", "575 to 600 °C": "the cycles deposit an excess of the co-reactant's metal, off the film's composition, with solid Al4C3 favoured; the co-reactant by itself, from the clean face, goes on depositing its own metal", "625 to 650 °C": "the cycles deposit an excess of the co-reactant's metal, off the film's composition, with solid C favoured; the co-reactant by itself, from the clean face, goes on depositing its own metal"}, "°C": [100, 150, 200, 250, 300, 350, 400], "Ni in a cycle": [0.022, 0.0062, 0, 0, 0.0057, 0.011, 0], "Al in a cycle": [0.023, 0.0063, 0.025, 0.028, 0.76, 8.7, 65], "Ni from the precursor alone, with no sink for its carbon": [0, 0, 0, 0, 0, 0, 0], "Ni from the precursor alone, if its residues can form solids, and its carbon graphite, with no barrier": [0, 0, 0, 0, 0, 0, 0], "atoms from Al(CH3)3 alone, in one dose after a long exposure of the clean face": [0, 0, 0.013, 0.024, 0.74, 6.7, 51], "still_changing_in_the_last_cycle": "125, 200 and 325 to 400 °C", "C left in broken ligands by its first dose": [12, 12, 10, 9.0, 8.8, 8.6, 8.3], "at_300_°C_where_the_cycles_give_no_growth": {"left_on_each_nm2": {"Al*": 9.1, "O*": 7.8, "Al(CH3)*": 5.5, "CHCCHCC*": 1.4}, "most_limiting_step": "The face is still slowly filling with O, of which the doses remove less than they bring."}}, "optB88-vdW": {"outcomes": {"50 to 75 °C": "no growth of NiAl, with solid Al2O3 favoured", "100 to 325 °C": "no growth of NiAl, with solid C favoured", "350 °C": "no growth of NiAl, with solid Al2O3 favoured; the co-reactant by itself, from the clean face, goes on depositing its own metal", "375 °C": "no growth of NiAl, with solid C favoured; the co-reactant by itself, from the clean face, goes on depositing its own metal", "400 to 450 °C": "growth, off the film's composition, with solid C favoured; the co-reactant by itself, from the clean face, goes on depositing its own metal", "475 to 650 °C": "the cycles deposit an excess of the co-reactant's metal, off the film's composition, with solid C favoured; the co-reactant by itself, from the clean face, goes on depositing its own metal"}, "°C": [100, 150, 200, 250, 300, 350, 400], "Ni in a cycle": [0, 0, 0.0078, 0, 0, 0.019, 0.23], "Al in a cycle": [0, 0, 0.0079, 0.028, 0.0074, 0.084, 2.5], "Ni from the precursor alone, with no sink for its carbon": [0, 0, 0, 0, 0, 0, 0], "Ni from the precursor alone, if its residues can form solids, and its carbon graphite, with no barrier": [0, 0, 0, 0, 0, 0, 0], "atoms from Al(CH3)3 alone, in one dose after a long exposure of the clean face": [0, 0, 0, 0.0084, 0.019, 0.29, 2.8], "still_changing_in_the_last_cycle": "75, 125, 225, 325 to 350 and 400 °C", "earlier_cycles_that_did_grow_where_the_last_doesn't,_if_ten_or_more": {"250 °C": 12, "350 °C": 45}, "where_the_layer_swings_from_cycle_to_cycle_so_that_the_last_ones'_mean_is_given": "100 and 375 °C", "C left in broken ligands by its first dose": [11, 11, 6.9, 6.0, 5.9, 5.4, 5.6], "at_375_°C_where_the_cycles_give_no_growth": {"left_on_each_nm2": {"Al*": 9.8, "O*": 9.6, "Al(CH3)*": 2.5, "C*": 1.4}}}, "RPBE": {"outcomes": {"50 to 275 °C": "no growth of NiAl, with solid C favoured", "300 to 325 °C": "no growth of NiAl, with solid C favoured; the co-reactant by itself, from the clean face, goes on depositing its own metal", "350 to 400 °C": "the cycles deposit an excess of the co-reactant's metal, with solid C favoured; the co-reactant by itself, from the clean face, goes on depositing its own metal", "425 to 500 °C": "the cycles deposit an excess of the co-reactant's metal, with solid Al2O3 favoured; the co-reactant by itself, from the clean face, goes on depositing its own metal", "525 to 550 °C": "the cycles deposit an excess of the co-reactant's metal, off the film's composition, with solid Al2O3 favoured; the co-reactant by itself, from the clean face, goes on depositing its own metal", "575 to 650 °C": "the cycles deposit an excess of the co-reactant's metal, off the film's composition, with solid C favoured; the co-reactant by itself, from the clean face, goes on depositing its own metal"}, "°C": [100, 150, 200, 250, 300, 350, 400], "Ni in a cycle": [0, 0.013, 0, 0, 0, 0, 0], "Al in a cycle": [0, 0.014, 0.011, 0, 0, 2.6, 12], "Ni from the precursor alone, with no sink for its carbon": [0, 0, 0, 0, 0, 0, 0], "Ni from the precursor alone, if its residues can form solids, and its carbon graphite, with no barrier": [0, 0, 0, 0, 0, 0, 0], "atoms from Al(CH3)3 alone, in one dose after a long exposure of the clean face": [0.0064, 0, 0.0058, 0.0085, 0.24, 0.87, 6.3], "still_changing_in_the_last_cycle": "175 to 200 and 300 °C", "earlier_cycles_that_did_grow_where_the_last_doesn't,_if_ten_or_more": {"225 °C": 10}, "C left in broken ligands by its first dose": [11, 6.4, 4.5, 3.1, 3.3, 2.4, 0.92], "at_325_°C_where_the_cycles_give_no_growth": {"left_on_each_nm2": {"O*": 12, "Al*": 9.6, "AlH*": 1.6, "Al(CH3)*": 1.2}, "most_limiting_step": "None was found within a few cycles, but making Al* + acac* → Al(acac)* ten times faster both ways helps later. Over the last 20 of 200 more cycles the mean growth is 9.7e-05 with that haste, and 4.2e-05 without. No other step was followed so long."}}, "rev-vdW-DF2, if every adsorbate crowds every other": {"50 to 325 °C": "no growth of NiAl, with solid C favoured", "350 to 400 °C": "no growth of NiAl, with solid C favoured; the co-reactant by itself, from the clean face, goes on depositing its own metal", "425 to 450 °C": "no growth of NiAl, with solid C favoured", "475 to 600 °C": "no growth of NiAl, with solid Al2O3 favoured", "625 to 650 °C": "no growth of NiAl, with solid Al2O3 favoured; the co-reactant by itself, from the clean face, goes on depositing its own metal"}}, "one_simulated_cycle": {"about": "The mean of the last 26 of the 100 cycles, which swing, of rev-vdW-DF2's simulation at 375 °C, on each nm². Only the largest amounts are given.", "doses": [{"dose": "Ni(acac)2", "gases_given_off_less_taken_up": {"Ni(acac)2(g)": -0.5, "H2(g)": 0.13, "CH3CCH(g)": 0.012, "Al(CH3)3(g)": 0.0095}, "left_after_its_purge": {"O*": 8.6, "Al*": 7.2, "Al(CH3)*": 2.2, "C*": 1.9, "Al(acac)(CH3)*": 0.96, "CHCC*": 0.29}, "change_in_solids": {"Ni2Al3(s)": 0.22, "Al(s)": -0.041, "Ni3Al4(s)": 0.026, "NiAl3(s)": -0.024}}, {"dose": "Al(CH3)3", "gases_given_off_less_taken_up": {"CH3(g)": 5.1, "Al(CH3)3(g)": -3.0, "Al(acac)(CH3)2(g)": 0.97, "AlH(CH3)2(g)": 0.15, "CO(g)": 0.028, "H2(g)": 0.0072}, "left_after_its_purge": {"O*": 8.5, "Al*": 7.3, "Al(CH3)*": 4.8, "C*": 1.9, "CHCC*": 0.29, "CHCCHCC*": 0.12}, "change_in_solids": {"NiAl3(s)": 0.089, "Ni2Al3(s)": -0.039}}, {"dose": "H2", "gases_given_off_less_taken_up": {"Al(CH3)3(g)": 0.42, "CH4(g)": 0.35, "H2(g)": -0.34, "C2H2(g)": 0.025, "CH3CCH(g)": 0.016, "AlH(CH3)2(g)": 0.016, "CH3(g)": 0.015}, "left_after_its_purge": {"O*": 8.5, "Al*": 7.8, "Al(CH3)*": 3.2, "C*": 1.8, "CHCC*": 0.29, "CHCCHCC*": 0.092}, "change_in_solids": {"NiAl3(s)": 0.38, "Ni2Al3(s)": -0.16, "Al(s)": 0.056}}]}, "simulated_window_up_to_400_°C": {"rev-vdW-DF2": "none", "r²SCAN+rVV10": "none", "optB88-vdW": "none", "RPBE": "none", "agreement": "No functional has one.", "rev-vdW-DF2, if every adsorbate crowds every other": "none"}}